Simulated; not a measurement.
{"formula": "C14H14O3S", "space_group": "P-1", "property": "refractive index and optical absorption", "method": {"name": "r²SCAN+rVV10 by independent particles, moved to HSE06's gap, without excitons, local fields, phonons or spin–orbit coupling", "program": "dft", "known_error": "In our tests on three crystals of molecules or rare-gas atoms the refractive index was 6 to 9% too high, partly because their relaxed cells are denser than the measured ones."}, "notes": ["Local fields, which are strong in a molecule or a molecular ion, would lower the index most along its bonds, and can halve the birefringence, though they hardly changed a carbonate's.", "The onsets rest on HSE06's gap, which is too narrow in such crystals, and leave out excitons, which lower a real edge and so take back much of that error, or reverse it. In our two tests, that gap lay 0.3 and 0.4 eV above the measured edge of absorption.", "Coordinates of k are in the reciprocal axes of the conventional cell.", "The remaining notes are on the crystal's structure and ground state.", "In a crystal of molecules, the gap in r²SCAN+rVV10 was typically 35 to 45% narrower than by G₀W₀ in our tests."], "values": {"refractive_index_at_long_wavelengths": 1.82, "electronic_permittivity": 3.31, "refractive_index_at_589_nm": 1.9, "refractive_index_at_589_nm_by_polarisation": {"at 26° from b": 1.61, "at 26° from c": 1.83, "at 38° from a": 2.22}, "birefringence_at_long_wavelengths": 0.46, "birefringence_at_589_nm": 0.607, "abbe_number": 11, "onset_of_direct_absorption_at_1_per_μm_eV": 3.51, "onset_above_band_gap_eV": 0.0, "onset_of_direct_absorption_at_10_per_μm_eV": 3.52, "direct_absorption_at_589_nm_per_μm": 0, "efficiency_of_an_ideal_solar_cell_0.5_μm_thick_by_direct_absorption_percent": 1.2}, "structure": {"cell": {"a": 6.862, "b": 8.09, "c": 10.791, "alpha": 78.54, "beta": 84.48, "gamma": 84.99}, "sites": [["C", "2i", 0.0206, 0.2542, 0.0384], ["C", "2i", 0.0421, 0.7211, 0.7289], ["C", "2i", 0.0544, 0.7688, 0.0732], ["C", "2i", 0.0677, 0.1766, 0.831], ["C", "2i", 0.1096, 0.6869, 0.8606], ["C", "2i", 0.1279, 0.6814, 0.5004], ["C", "2i", 0.1477, 0.6084, 0.6418], ["C", "2i", 0.2229, 0.2199, 0.0494], ["C", "2i", 0.2613, 0.8277, 0.4606], ["C", "2i", 0.2686, 0.1452, 0.8424], ["C", "2i", 0.2901, 0.6094, 0.8847], ["C", "2i", 0.3448, 0.1686, 0.9519], ["C", "2i", 0.367, 0.5837, 0.6557], ["C", "2i", 0.4303, 0.5603, 0.7883], ["H", "2i", 0.0059, 0.1577, 0.7464], ["H", "2i", 0.0242, 0.277, 0.5174], ["H", "2i", 0.0618, 0.8554, 0.6894], ["H", "2i", 0.088, 0.4841, 0.6675], ["H", "2i", 0.1149, 0.2933, 0.2681], ["H", "2i", 0.1757, 0.5828, 0.4457], ["H", "2i", 0.2096, 0.7442, 0.0851], ["H", "2i", 0.1959, 0.948, 0.4814], ["H", "2i", 0.2886, 0.2386, 0.1323], ["H", "2i", 0.3207, 0.847, 0.362], ["H", "2i", 0.3376, 0.5813, 0.9801], ["H", "2i", 0.3623, 0.1017, 0.7669], ["H", "2i", 0.4319, 0.4788, 0.6123], ["H", "2i", 0.5009, 0.1469, 0.9619], ["O", "2i", 0.3557, 0.2726, 0.5151], ["O", "2i", 0.4008, 0.4974, 0.1918], ["O", "2i", 0.4764, 0.8962, 0.6376], ["S", "2i", 0.4666, 0.7723, 0.5586]], "relaxed_in": "r²SCAN+rVV10", "starting_structure": "a measured one from the Crystallography Open Database"}, "ground_state": {"method": "r²SCAN+rVV10", "program": "dft", "energy_above_hull_meV_per_atom": 191, "magnetic_order": "none"}, "notes_on_the_results": {"notes": ["Every transition is moved up by 0.69 eV, which makes the least direct gap 3.51 eV, as in HSE06. That is also its band gap.", "The transition across r²SCAN+rVV10's least direct gap, at the zone-boundary point k = (0, 0, 0.5), is forbidden or nearly so: its Kane energy 2|p|²/m is under 0.01 eV. The first transition at that point whose mean Kane energy is 1 eV or more lies 0.10 eV higher. But absorption is strong just above that gap, so the transition across the least direct gap doesn't describe the edge.", "Some polarisation reaches 1 per μm at 3.51 eV, and each has done so by 3.95 eV. But they don't all reach it at once until 4.22 eV.", "Up to 11 eV, the mean ε₂, smoothed by 0.1 eV, has 5 peaks, of which the lowest in energy and the most prominent are 5.4 at 3.7 eV, 1.4 at 5.3 eV, 2.0 at 6.2 eV and 1.5 at 7.0 eV.", "The remaining notes are on the crystal's structure and ground state.", "Its volume ends 6% smaller than in the measured structure from which it began. The calculation leaves out thermal and zero-point expansion."]}, "run_times": {"this_property": ["HSE06 single point with band energies (64 atoms, 18 k-points, bands at 6 k-points): 48 s on 32 vCPUs (Intel Xeon).", "r²SCAN+rVV10 single point with independent-particle optics (64 atoms, 32 k-points, 8-point k-mesh for the optics, 241 bands, k·p interpolation between the k-points): 76 s on 16 vCPUs (Intel Xeon).", "r²SCAN+rVV10 single point with independent-particle optics (64 atoms, 32 k-points, 1 k-point for the optics, 88 empty bands): 35 s on 16 vCPUs (AMD EPYC).", "Together these used 55 vCPU-minutes."]}}